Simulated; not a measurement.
{"formula": "Fe4SnP12", "space_group": "Im-3", "property": "electric field gradients and quadrupole couplings", "method": {"name": "r²SCAN", "program": "dft", "known_error": "In our tests on 74 crystals, none a known magnet or with a U, 83 quadrupole couplings lay typically 10% from the measured ones, but small ones can be far off, and in four salts with nearly degenerate d orbitals Fe's Mössbauer splittings were mostly 1.6 to 3 times too large."}, "notes": ["The gradients are for atoms at rest. Vzz is the tensor's principal value of largest size.", "Spin–orbit coupling is left out, which can move the gradients at and beside Sn. In our tests it moved some heavy elements' by next to nothing, and Bi's in Bi₂Se₃ by over half.", "The gradients are those of the magnetic state, whose order, uneven filling of the orbitals or slight distortion can give a site a gradient or an asymmetry that the structure's symmetry forbids. Where it makes a site's atoms differ, the largest is given.", "The remaining notes are on the crystal's structure and ground state.", "r²SCAN puts the magnetic metals Cr, Fe and Co too low in energy beside many of their compounds, so one that has been made can seem unstable, most of all where that element is among its competing phases. r²SCAN puts grey tin, the reference for Sn, about 0.1 eV per atom too far below white tin, the metal (against the real difference in Mehl et al., arXiv:2010.07168). So a metal's formation energy can be about 0.1 eV too high for each Sn atom, as our fit to measured intermetallics also finds, with a wide scatter. That changes its energy above the hull only where elemental Sn is a competing phase.", "r²SCAN can give a metal moments that are too large, or that the real one lacks, and can choose the wrong order."], "caution": "Some of these results are doubtful; see the notes after them.", "values": {"sites": {"Fe": {"Vzz_1e21_V_per_m2": 6.39, "asymmetry": 0.0, "Vzz_axis": "along ⟨111⟩"}, "Sn": {"Vzz_1e21_V_per_m2": 0.0}, "P": {"Vzz_1e21_V_per_m2": -5.59, "asymmetry": 0.72}}}, "structure": {"cell": {"a": 7.826}, "sites": [["Fe", "8c", 0.25, 0.25, 0.25], ["Sn", "2a", 0, 0, 0], ["P", "24g", 0, 0.147, 0.3538]], "relaxed_in": "r²SCAN", "starting_structure": "a calculated one from the Alexandria database"}, "ground_state": {"method": "r²SCAN", "program": "dft", "energy_above_hull_meV_per_atom": 124, "magnetic_order": "antiferromagnetic"}, "notes_on_the_results": {"notes": ["Among the atoms of Fe, Vzz lies along 4 different directions.", "By Löwdin's projections, Fe's d orbitals hold 7.02 electrons, and dxy + dx²−y² − (dxz + dyz)/2 − dz² is +0.15, with z along the axis of Vzz. These counts move charge from anions to cations, so they compare only between sites with like neighbours, and to about 0.03 electron. A positive imbalance makes Vzz more positive, but uneven p orbitals, which aren't counted, often outweigh it.", "At P, a coarser mesh of k-points may change the gradient by up to a quarter, or by 0.04 × 10²¹ V/m² where it is small.", "The remaining notes are on the crystal's structure and ground state.", "The ground state's bands, in r²SCAN, touch or overlap only slightly, and that functional can close a real gap."]}, "run_times": {"this_property": ["r²SCAN single point with electric field gradients, 2 runs (34 atoms, spin-polarised): 28 s (108 k-points) and 46 s (250 k-points) on 16 vCPUs (Intel Xeon).", "r²SCAN single point (34 atoms, 256 k-points, spin-polarised): 91 s on 16 vCPUs (Intel Xeon).", "Together these used 44 vCPU-minutes."]}}